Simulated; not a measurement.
{"formula": "MoSi2", "space_group": "P6_222", "property": "point defect", "of": {"defect": "Ge on Si's site"}, "method": {"name": "HSE06 supercell at one k-point, with the atoms relaxed from where r²SCAN left them after a search in PBEsol, and corrected for its size, with r²SCAN's changes of energy in a larger supercell of 162 atoms", "program": "VASP 6.6.1, with our DFT code for the band gap and the permittivities, and pydefect 0.10.1 for the correction", "known_error": "This sort of defect wasn't checked systematically, but donors' levels deeper than 0.1 eV were 0.3 eV from measured ones on average, and anion vacancies' 0.5 eV; those tests had no larger supercell and no relaxation in the hybrid."}, "notes": ["Charges from +2 to −2 were calculated, in a supercell of 72 atoms whose images lie 10.3 Å apart. There, at one mean-value k-point, away from Γ, VASP relaxed 20 defect structures with PBEsol, and then, with r²SCAN, the best at each charge that the defect held. A relaxation stops, often at its first step in the second functional, once it is predicted to gain under 4 meV more in the first or 8 meV in the second, and that gain is counted. One that runs out of steps may have up to 50 meV left. The size correction (after Kumagai and Oba) uses a static permittivity of 47 to 55 by axis.", "An electron that might trap itself beside it wasn't sought. Only the nearest neighbours are listed, so longer bonds may be left out.", "The remaining notes are on the crystal's structure and ground state.", "A real form can lie above another if it is made at high pressure or temperature. DFT can also misrank two forms, as r²SCAN puts rutile above anatase, and hcp Co above bcc.", "In an intermetallic compound, boride, carbide or silicide of a transition metal, the gap in r²SCAN can be too wide as well as too narrow."], "values": {"host_band_gap_eV": 0.54, "stable_charges": [0], "transition_levels": []}, "structure": {"cell": {"a": 4.584, "c": 6.576}, "sites": [["Mo", "3c", 0.5, 0, 0], ["Si", "6i", 0.1639, 0.3278, 0]], "relaxed_in": "r²SCAN", "starting_structure": "a calculated one from the Materials Project"}, "ground_state": {"method": "r²SCAN", "program": "our DFT code", "energy_above_hull_meV_per_atom": 30, "magnetic_order": "none"}, "notes_on_the_results": {"notes": ["VASP then relaxed the perfect cell and two of the defect's structures in HSE06, on the same lattice. The perfect cell's atoms hardly moved. The valence-band top is the perfect cell's highest level, moved by r²SCAN's step from its k-point to the true top, and the gap of 0.5 eV is HSE06's by our DFT code.", "With r²SCAN, VASP also relaxed the states that are stable or nearly so in a larger supercell, of 162 atoms whose images lie 13.2 Å apart, and corrected them likewise. That changed their energies by 0.00 eV at 0. HSE06 wasn't run in that cell, and its energies at those charges are given the same changes.", "The defect is neutral at every Fermi level, with no level found in the gap. No positive state was found to be stable in the gap. No negative state was found to be stable in the gap (though the crossing (0/−2) lies only 0.32 eV inside the conduction band).", "Counting from the valence-band top, the study from r²SCAN's energies, in the same gap, has no level in the gap.", "At a charge of 0, it has 5 Mo at 2.58 to 2.70 Å and 7 Si at 2.58 to 3.14 Å, where Si had 7 Si at 2.55 to 3.14 Å and 5 Mo at 2.57 to 2.67 Å.", "The defect's own relaxation in HSE06 gained 0.00 eV at 0 and 0.01 eV at −2.", "The remaining notes are on the crystal's structure and ground state.", "The crystal lies 30 meV per atom above another structure of this formula, a measured one (COD 1010282) in space group I4/mmm."]}, "run_times": {"this_property": ["Our DFT code, r²SCAN single point (9 atoms, 100 k-points): 3 s on 4 vCPUs (Intel Xeon 6975P-C).", "Our DFT code, HSE06 single point with band energies (9 atoms, 144 k-points, bands at 1 k-point): 24 s on 16 vCPUs (AMD EPYC).", "Our DFT code, r²SCAN single point with band energies (9 atoms, 245 k-points, bands at 4 k-points): 6 s on 4 vCPUs (AMD EPYC).", "Our DFT code, r²SCAN DFPT Γ-point phonons, permittivity and Born charges with their ground state (9 atoms, 384 k-points, 1,152-point k-mesh for the density and further k-points of its own for the field's response): 2.8 min on 4 vCPUs (Intel Xeon Platinum 8488C).", "pydefect, finite-size charge corrections, 21 runs: 1 to 2 s each on 4 vCPUs (AMD EPYC), summing to 33 s.", "Its runs, timed or not, include those on the perfect crystal, and the semilocal search for the defect's structures."]}}